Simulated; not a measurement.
{"formula": "SrCrAmO4", "space_group": "I4mm", "property": "electric field gradients and quadrupole couplings", "method": {"name": "r²SCAN+U (U = 1 eV on Cr)", "program": "dft", "known_error": "In our tests on 74 crystals, none a known magnet or with a U, 83 quadrupole couplings lay typically 10% from the measured ones, but small ones can be far off, and in four salts with nearly degenerate d orbitals Fe's Mössbauer splittings were mostly 1.6 to 3 times too large."}, "notes": ["The gradients are for atoms at rest. Vzz is the tensor's principal value of largest size. A coupling is the size of eQVzz/h, for the isotope's tabulated quadrupole moment Q (Stone, IAEA, INDC(NDS)-0833, 2021). A site's number counts its element's sites in the structure's order.", "Spin–orbit coupling is left out, which can move the gradients at and beside Am. In our tests it moved some heavy elements' by next to nothing, and Bi's in Bi₂Se₃ by over half.", "The remaining notes are on the crystal's structure and ground state.", "Nearly all the compounds of Am from which the hull is built are copies of like elements' compounds, so a missing competing phase is likelier than usual.", "A partly filled 5f shell has several states in r²SCAN, and a calculation can end in one that is up to 0.1 eV per atom above the lowest, with another gap and another ranking of the magnetic orders. In our tests against measurement, r²SCAN bound trivalent americium too weakly, by about 0.8 eV for each Am atom, and tetravalent by 0.4. So it can make americium divalent where it really isn't.", "The ground state's moments on americium are the spins alone, without the orbital moments that spin–orbit coupling brings. In trivalent americium, the usual kind, the orbital moment cancels the spin, so americium may really have no moment.", "r²SCAN puts the filled 5f levels of americium too high and the empty ones too low, so the real gap may be much wider than r²SCAN's, as it was by 1.5 to 2 eV in our tests of three dioxides.", "With spin–orbit coupling a gap in r²SCAN+U is usually too narrow, so it needn't be nearer the real one than the gap without.", "r²SCAN+U can choose the wrong magnetic order, or give one to a crystal that really has none."], "caution": "Some of these results are doubtful; see the notes after them.", "structure": {"cell": {"a": 3.84, "c": 12.257}, "sites": [["Sr", "2a", 0, 0, 0], ["Cr", "2a", 0, 0, 0.3594], ["Am", "2a", 0, 0, 0.7163], ["O", "2a", 0, 0, 0.1955], ["O", "2a", 0, 0, 0.5297], ["O", "4b", 0, 0.5, 0.3515]], "relaxed_in": "r²SCAN+U (U = 1 eV on Cr)", "starting_structure": "a guess, made by putting other elements into another crystal's structure, with its cell estimated from like compounds, by learned potentials and a fit to DFT's volumes"}, "values": {"sites": {"Sr": {"Vzz_1e21_V_per_m2": -5.29, "asymmetry": 0.1, "isotope": "87Sr", "quadrupole_coupling_size_MHz": 39.0, "highest_NQR_line_MHz": 6.5}, "Cr": {"Vzz_1e21_V_per_m2": 3.63, "asymmetry": 0.26, "isotope": "53Cr", "quadrupole_coupling_size_MHz": 13.2, "highest_NQR_line_MHz": 6.65}, "Am": {"Vzz_1e21_V_per_m2": null}, "O1": {"Vzz_1e21_V_per_m2": 0.25, "asymmetry": 0.84, "isotope": "17O", "quadrupole_coupling_size_MHz": 0.153, "highest_NQR_line_MHz": 0.042}, "O2": {"Vzz_1e21_V_per_m2": -1.93, "asymmetry": 0.64, "Vzz_axis": "at right angles to c", "isotope": "17O", "quadrupole_coupling_size_MHz": 1.2, "highest_NQR_line_MHz": 0.336}, "O3": {"Vzz_1e21_V_per_m2": 4.14, "asymmetry": 0.0, "Vzz_axis": "at right angles to c (towards a neighbouring Cr)", "isotope": "17O", "quadrupole_coupling_size_MHz": 2.56, "highest_NQR_line_MHz": 0.768}}}, "ground_state": {"method": "r²SCAN+U", "program": "dft", "energy_above_hull_meV_per_atom": 0, "magnetic_order": "antiferromagnetic"}, "notes_on_the_results": {"notes": ["In 10²¹ V/m², Vzz comes out as −33.0 (asymmetry 0.20) at Am. That isn't given as a value, since the f shell may be partly filled, and this calculation can't be relied on for which of its orbitals are filled.", "By Löwdin's projections, O1's p orbital along the axis of Vzz holds 1.64 electrons, and the two across it 1.65 each on average; O2's p orbital along the axis of Vzz holds 1.69 electrons, and the two across it 1.64 each on average; O3's p orbital along the axis of Vzz holds 1.60 electrons, and the two across it 1.70 each on average. These counts move charge from anions to cations, so they compare only between sites with like neighbours, and to about 0.03 electron. In our tests an imbalance of under 0.2 electron followed the gradient poorly.", "The gradients are those of the magnetic state, whose order, uneven filling of the orbitals or slight distortion can give a site a gradient or an asymmetry that the structure's symmetry forbids. Where it makes a site's atoms differ, the largest is given. Vzz runs from −1.93 to −1.75 at O2 and from +3.82 to +4.14 at O3. An NQR line leaves out the hyperfine field of that order, which would split it.", "Where the asymmetry is near 1, Vzz's sign and axis say little.", "The remaining notes are on the crystal's structure and ground state.", "In its magnetic order, a distortion strains the crystal by up to 0.3% and shifts atoms by up to 0.03 Å, which is averaged out in the structure that is given.", "The electrons with a U may settle in several states, and this is the lowest that a search found in this cell."]}, "run_times": {"this_property": ["r²SCAN+U single point with electric field gradients (28 atoms, 144 k-points, spin-polarised): 12 min on 16 vCPUs (Intel Xeon).", "r²SCAN+U single point (28 atoms, 144 k-points, spin-polarised): 17 min on 16 vCPUs (Intel Xeon).", "Together these used 7.8 vCPU-hours."]}}